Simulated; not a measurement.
{"formula": "VPd8Al2", "space_group": "C2/m", "property": "magnetic ground state among collinear orders", "method": {"name": "r²SCAN", "program": "dft", "known_error": "On metals of V to Ni other than oxides and halides in our tests, it told rightly whether a magnet has a net moment or is an antiferromagnet in 82 of 96, made strong magnets' net moments 14% too large on average, and gave moments to 13 of 22 that have no magnetic order. Its competing phases and elements may have used any of our builds. Put on one zero, their energies agreed within 0.13 meV per atom in nine of ten, but about one magnetic run in fifty ended in another state."}, "notes": ["The moments are spins alone, and a site's is that within a sphere whose radius is about 0.4 of its atom's shortest bond.", "A label such as Pd1 counts that element's sites, in the structure's order.", "Plain r²SCAN's moments in the antiferromagnetic metals that we tested were about right where the measured ones are large, but 1 to 2 μB too high where those are about 2 μB or less. Plain r²SCAN also gives moments, small or large, to many metals that have no magnetic order."], "caution": "Some of these results are doubtful; see the notes after them.", "structure": {"cell": {"a": 13.566, "b": 4.038, "c": 6.227, "beta": 109.87}, "sites": [["V", "2a", 0, 0, 0], ["Pd", "4i", 0.1059, 0, 0.4621], ["Pd", "4i", 0.1769, 0, 0.9288], ["Pd", "4i", 0.3487, 0, 0.7903], ["Pd", "4i", 0.4598, 0, 0.2676], ["Al", "4i", 0.2836, 0, 0.3446]], "relaxed_in": "r²SCAN", "starting_structure": "a calculated one from the Alexandria database"}, "values": {"magnetic_order": "antiferromagnetic", "kind_of_order_is_decided_in_this_method": true, "net_moment_μB_per_formula_unit": 0.0, "site_moments_μB": {"V": [1.77, -1.77], "Pd1": [0.03, -0.03]}, "list_of_orders": [{"order": "the ground state's order (spins opposed in all of the V–V pairs at 4.04 Å, all at 6.23 Å and half at 7.07 Å)", "energy_meV_per_magnetic_atom": -87}, {"order": "spins opposed in all of the V–V pairs at 4.04 Å, none at 6.23 Å and half at 7.07 Å", "energy_meV_per_magnetic_atom": -74}, {"order": "spins opposed in none of the V–V pairs at 4.04 Å, all at 6.23 Å and none at 7.07 Å", "energy_meV_per_magnetic_atom": -30}, {"order": "parallel spins", "energy_meV_per_magnetic_atom": 0}]}, "ground_state": {"method": "r²SCAN", "program": "dft", "energy_above_hull_meV_per_atom": 40}, "notes_on_the_results": {"notes": ["By their coarse meshes of k-points, the list's energies can be several meV off.", "Spins are opposed in all of the V–V pairs at 4.04 Å. The spins form alternating (1 1 −1) layers, 3.4 Å apart.", "This is the lowest state found from seven collinear starts. The list's distances and energies, per V, are from rougher runs with fewer k-points, on the structure to which parallel spins first relaxed. With the two compared states relaxed and with the full k-points, this state lies 77 meV per V below parallel spins. The list leaves out further states, from +4.7 up.", "Parallel spins gain 8.5 meV per V by a distortion that changes the crystal's symmetry, to which an opposed order led, and the comparison allows for that."]}}